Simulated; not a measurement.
{"series": "Ni adatoms on faces of Fe", "what_changes": "the face", "about": "These values are gathered from the members' own records, and the series may have further members that aren't given here. A pair of members is compared in the methods that have both. The methods disagree on it if two put it in opposite orders, each by more than any stated margin, and it's otherwise too close to tell if one is within that margin. Signs are counted likewise. A percentage is null where the mean size is within the margin. Agreement between methods doesn't show that they're right.", "quantities": [{"quantity": "barrier for hopping, in the easiest direction, in eV", "methods_and_checks": ["Plane-wave PAW in the DFT code. Sites and paths were searched on a learned potential that was corrected to each member's first method, and were converged in every semilocal one, while any hybrid's values are single points. A barrier for hopping is the highest saddle on the lowest route that was found from the adatom's lowest site to a copy of it, less that site's energy. On flat faces, mostly of metals, r²SCAN+rVV10's barriers have a median error of 26% against 87 measurements, which misses our mark of 20%."], "members": [{"member": "Fe(100)", "RPBE": 0.915, "r²SCAN+rVV10": 1.025}, {"member": "Fe(110)", "RPBE": 0.32, "r²SCAN+rVV10": 0.354}], "agreement": {"margin": 0.02, "r²SCAN+rVV10 against RPBE": {"on_each_member's_sign": {"agree": 2, "disagree": 0}, "on_each_pair's_order": {"agree": 1, "disagree": 0}, "mean_difference": 0.072, "mean_absolute_difference_as_percent_of_the_mean_size": 11.7, "mean_absolute_difference_in_changes_between_members_as_percent_of_their_mean_size": 12.8}}}, {"quantity": "adsorption energy, in eV", "methods_and_checks": ["Plane-wave PAW in the DFT code. Sites and paths were searched on a learned potential that was corrected to each member's first method, and were converged in every semilocal one, while any hybrid's values are single points. An adsorption energy is from the clean slab and the free atom, and is negative where the atom binds. Against 26 measured adsorption energies of metal atoms, nearly all on metals, r²SCAN+rVV10's median error is 26% (0.53 eV; always guessing the measured median gives 15%), and it binds too strongly in 21. That misses our mark of 10%."], "members": [{"member": "Fe(100)", "RPBE": -4.024, "r²SCAN+rVV10": -4.436}, {"member": "Fe(110)", "RPBE": -3.966, "r²SCAN+rVV10": -4.641}], "agreement": {"margin": 0.02, "r²SCAN+rVV10 against RPBE": {"on_each_member's_sign": {"agree": 2, "disagree": 0}, "on_each_pair's_order": {"agree": 0, "disagree": 1}, "mean_difference": -0.543, "mean_absolute_difference_as_percent_of_the_mean_size": 13.6, "mean_absolute_difference_in_changes_between_members_as_percent_of_their_mean_size": 453.4}}}]}